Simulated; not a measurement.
{"formula": "Tl3LaNp2Te6", "space_group": "C2/m", "property": "magnetic ordering temperature, exchange couplings and magnons", "method": {"name": "r²SCAN+rVV10 fit to collinear orders' energies, with a classical Monte Carlo", "program": "The DFT code and UppASD 6.0.2", "known_error": "Our tests had too few crystals with such spins to give its error."}, "notes": ["These values belong to the calculated collinear order, which may well not be the real one, and another order would have others.", "The couplings are from the energies of collinear orders, with the relaxed crystal held. 16 runs were made, in cells of up to 24 atoms. The k-meshes have 12 to 27 points.", "The Curie–Weiss temperature is much rougher than an ordering temperature, and can have the wrong sign where couplings compete.", "With the same couplings, quantum spins S would have mean-field and Curie–Weiss temperatures (S + 1)/S times as large as these classical ones.", "The remaining notes are on the crystal's structure and ground state.", "A partly filled 5f shell has several states in r²SCAN, and a calculation can end in one that is up to 0.1 eV per atom above the lowest, with another gap and another ranking of the magnetic orders.", "The ground state's moments on neptunium are the spins alone, without the orbital moments that spin–orbit coupling brings. The real moments on neptunium, and their order, may be quite different, or they may vanish.", "The ground state leaves out spin–orbit coupling, which may narrow its gap.", "With moments on an open 5f shell, the gap in r²SCAN+rVV10 was typically one to two thirds of HSE06's in our tests, both without spin–orbit coupling, which may narrow them.", "r²SCAN+rVV10 can choose the wrong magnetic order, or give one to a crystal that really has none."], "caution": "Some of these results are doubtful; see the notes after them.", "structure": {"cell": {"a": 7.909, "b": 13.697, "c": 8.451, "beta": 108.18}, "sites": [["Tl", "2a", 0, 0, 0], ["Tl", "4g", 0, 0.3346, 0], ["La", "2d", 0, 0.5, 0.5], ["Np", "4h", 0, 0.1669, 0.5], ["Te", "4i", 0.2348, 0, 0.7208], ["Te", "8j", 0.2436, 0.3307, 0.7225]], "relaxed_in": "r²SCAN+rVV10", "starting_structure": "a calculated one from the Alexandria database"}, "values": {"neel_temperature_K": null}, "ground_state": {"method": "r²SCAN+rVV10", "program": "dft", "energy_above_hull_meV_per_atom": 0, "magnetic_order": "antiferromagnetic"}, "notes_on_the_results": {"notes": ["Because of the f moments of Np, none of the figures below is given as a value.", "They are fitted to E = −Σ J e·e over pairs of unit vectors, so a positive J favours parallel spins. There are 7 couplings, out to 9.1 Å, which take in those of longer bonds. Of the couplings, 2 are too small to tell from none, and taken as none. The fit has no separate term for one bond within that reach, at 9.14 Å, so its coupling is either missing or taken in by others. The fit misses the energies by 0.31 meV per spin, where those energies span 12 meV per spin. So large a misfit could hide weak couplings that matter, so the results are rough. The spins are Np 4.0 μB, by the orders' net moments. Spin–orbit coupling is left out, and the functional describes the f moments of Np badly, so what follows may be far from the truth. One of the orders lies 6.6 meV per spin below the calculated order.", "The chief couplings in meV, each with the first atom's number of such neighbours: Np–Np +3.70 (1 at 4.57 Å), +3.58 (2 at 4.57 Å), −1.10 (2 at 7.91 Å), −1.08 (4 at 7.91 Å), −6.11 (1 at 9.12 Å).", "All of one atom's couplings add up to: Np −1.77 meV.", "Cooled in UppASD, the model ends in a spiral or canted state, 6.9 meV per spin below this order. In that state the Np–Np pairs at 7.91 Å that are parallel in this order have a mean cosine of −0.14, and the Np–Np pairs at 9.12 Å that are parallel in this order have a mean cosine of −0.99.", "In a classical Monte Carlo (UppASD) the cooled state orders at 4.2 K, against 47 K in mean field. That state isn't the collinear order that was calculated. In two directions or three the order has next to no stiffness against a slow twist, since its couplings are weak there, or cancel. The Monte Carlo's figure then rests on what little holds the order together, and on the shape of the sample that was simulated, so it isn't given as a value. Whether and where the real crystal orders would also depend on quantum fluctuations and on the anisotropy, which is left out. The Curie–Weiss temperature is −6.8 K for these classical spins."]}, "run_times": {"this_property": ["r²SCAN+rVV10 single point, 14 runs (24 atoms, spin-polarised): from 74 s to 29 min (both of those: 12 k-points) on 16 vCPUs, summing to 1.8 h.", "r²SCAN+rVV10 single point, 2 runs (12 atoms, 3×3×3 k-mesh, spin-polarised): 3.1 to 3.9 min each on 4 vCPUs (Intel Xeon).", "UppASD, classical Heisenberg Monte Carlo temperature scan with the model's ground state (4 spins and 20 couplings per cell, supercells of some thousands of spins): 1.9 min on 16 vCPUs (AMD EPYC).", "Together these used 30 vCPU-hours."]}}